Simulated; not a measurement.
{"what": "The passage of one Pb atom through graphene with a four-atom hole (one C and its three neighbours).", "series": ["Metals through graphene with a four-atom hole (one C and its three neighbours) (the metal changes)", "Pb through openings in graphene (the opening changes)"], "method": "Plane-wave PAW DFT in our DFT code, with a smooth cutoff about 390 eV, Gaussian smearing of 0.05 eV, a dipole correction and a search for lower electronic states at each minimum and top. Structures, and every value that names no other method, are from r²SCAN+rVV10 on a shifted 2×2 k-mesh, at its own lattice constant. The values of HSE06+rVV10, rev-vdW-DF2, RPBE are single points at those structures, and not their own minima or saddles. HSE06's rVV10 has our DFT code's own fitted damping. RPBE has no dispersion. Each value under energies includes the change that r²SCAN+rVV10 gave on a shifted 4×4 k-mesh. The periodic cell is neutral, with one guest, and the sheet free-standing, with no substrate, metal film or field. Energies are static, with no zero-point or thermal terms, and with collinear spin and no spin–orbit coupling.", "search": "The learned potential PET-MAD-S 1.6 proposed the structures: it dropped the atom on up to ten spots of each face (or of one, where they're alike) and put it at 16 random places in the sheet, all within 3.0 Å of the defect's middle, and relaxed 6 ways through, of which 1 had its minima relaxed in DFT. The minima and tops given here were then relaxed in r²SCAN+rVV10, with every atom free and the cell fixed, the tops by a climbing elastic band. The atom was also dropped into the widest channel in r²SCAN+rVV10 itself. The path is the lowest over all those hops, which may be joined through copies by symmetry. Hops that looked far lower than the highest weren't climbed. No path was tried on which the atom stays behind in place of one of the sheet's, so a lower route may exist. The landings and the path were chosen on the coarser k-mesh. In choosing the deepest minimum, two more within 0.15 eV of the lowest were also compared on the finer one.", "lab_check": "The barriers are unchecked, as we found no measured one for a metal's passage through a known opening. Against related measurements, mostly on supported sheets or bulk crystals, r²SCAN+rVV10 missed two of our marks. Taking a top under the free atom's energy plus 0.3 eV as passable, it gave 4 of 5 reported outcomes (3 of them inferred with DFT's help), but not the only one that was blocked, Au at bilayer silica. For K on graphene it gave a binding 46% (0.46 eV) stronger, and a height just over 7% lower, than those on graphite, against marks of 25% and 7%. It met our marks on 6 bond lengths in graphene's holes (1.2% off on average; 4 are EXAFS fits of N-doped carbon powders) and on adatoms' sites and magnetism (5 of 6 right, but not Co's site).", "known_errors": "The search can miss a lower path or minimum. A second one, with other random starts and twice the effort, moved 5 of 58 random cases' barriers by over 0.1 eV: one down by 0.4 eV (53%), and four up by 8 to 14%. Another learned potential led DFT to a barrier over 0.1 eV lower in 2 of 27 (by 4 to 5%), and to such a deeper minimum in 1 of 28 (by 7% of its binding). Cells about twice as large moved 10 barriers by 0.05 eV on average (1.5% of their mean, but 45% of the smallest), and their binding energies by up to 7%, though the cases that depend most on the k-mesh weren't among them. In 4 cases VASP, on the same structures, differed by up to 0.02 eV in the barrier (at most 8%) and up to 0.13 eV in the binding energy (29% of that one).", "definitions": "A minimum counts if the guest has pulled none of the sheet's atoms from its place and lies within 3.8 Å of the defect's axis, or else only where no other was found. A landing is the lowest such one that an atom dropped from that side relaxed into, which can lie within the sheet, or at which the proposed paths stopped at over 0.5 Å from the middle on that side, if the way from there has the same top. A barrier is the path's top over that landing, so it leaves out the energy to get away again afterwards. The binding energy is the free atom's and the empty sheet's, less that of the deepest minimum that counts, which needn't lie on the path. A height is over the sheet's middle plane, as that lies about the atom. The solid metal is fcc Pb.", "empty_sheet": {"cell": "C68", "unstrained_lattice_constant_A": 2.455, "faces_are_alike": true, "widest_straight_channel_radius_to_the_nuclei_A": 2.25, "buckling_A": 0.0, "cell_moment_muB": {"r²SCAN+rVV10": 1.0, "HSE06+rVV10": 1.0, "rev-vdW-DF2": 0.0, "RPBE": 0.0}, "about_the_moments": "On the finer k-mesh r²SCAN+rVV10 gives the cell 1.23 μB, so these moments, and the splitting of any levels, come partly from the coarser one.", "work_function_of_the_upper_face_eV": 4.83, "about": "This is the lowest form that was found from starts near the plain cut. One whose atoms have hopped to other sites could be lower.", "largest_move_as_the_opening_relaxed_A": 0.43}, "free_atom_moment_muB": {"r²SCAN+rVV10": 2.0, "HSE06+rVV10": 2.0, "rev-vdW-DF2": 2.0, "RPBE": 2.0}, "energies": {"barrier_from_above_eV": {"r²SCAN+rVV10": 2.06, "HSE06+rVV10": 2.31, "rev-vdW-DF2": 2.56, "RPBE": 2.99}, "binding_energy_eV": {"r²SCAN+rVV10": 1.98, "HSE06+rVV10": 2.29, "rev-vdW-DF2": 2.06, "RPBE": 1.4}, "top_over_the_free_atom_eV": {"r²SCAN+rVV10": 0.08, "HSE06+rVV10": 0.02, "rev-vdW-DF2": 0.5, "RPBE": 1.59}, "deepest_minimum_over_the_solid_metal_eV": {"r²SCAN+rVV10": 1.12}, "top_over_the_solid_metal_eV": {"r²SCAN+rVV10": 3.18}, "deepest_minimum_over_an_adatom_on_the_perfect_sheet_eV": {"r²SCAN+rVV10": -1.51, "HSE06+rVV10": -1.83, "rev-vdW-DF2": -1.59, "RPBE": -1.43}, "top_over_an_adatom_on_the_perfect_sheet_eV": {"r²SCAN+rVV10": 0.55, "HSE06+rVV10": 0.48, "rev-vdW-DF2": 0.97, "RPBE": 1.57}}, "agreement": {"barrier_from_above": "The 4 functionals span 0.93 eV (45% of r²SCAN+rVV10's value), and agree on the sign.", "binding_energy": "The 4 functionals span 0.89 eV (45% of r²SCAN+rVV10's value), and agree on the sign.", "top_over_the_free_atom": "The 4 functionals span 1.57 eV, and agree on the sign."}, "rates": {"about": "log₁₀ of the passages a second of an atom at the upper landing, by Arrhenius's law with an assumed, and not calculated, attempt frequency of 10¹³ per second. It leaves out getting away on the far side, and the atom's leaving by easier ways.", "at_100_C": {"r²SCAN+rVV10": -14.8, "HSE06+rVV10": -18.2, "rev-vdW-DF2": -21.6, "RPBE": -27.4, "spread_in_decades": 12.6}, "at_400_C": {"r²SCAN+rVV10": -2.4, "HSE06+rVV10": -4.3, "rev-vdW-DF2": -6.2, "RPBE": -9.4, "spread_in_decades": 7.0}}, "landing_from_above": {"height_A": 2.21, "nearest_neighbours_A": {"C": [2.47, 2.47, 2.6, 2.6, 2.66]}, "guest_hirshfeld_moment_muB": 0.0, "guest_bader_charge_e": 0.94, "largest_move_of_a_sheet_atom_A": 0.05, "cell_moment_muB": {"r²SCAN+rVV10": 0.0, "HSE06+rVV10": 0.0, "rev-vdW-DF2": 0.0, "RPBE": 0.0}, "work_function_of_the_upper_face_eV": 3.53}, "top_of_the_path": {"height_A": 0.35, "nearest_neighbours_A": {"C": [2.29, 2.3, 2.47, 2.47]}, "guest_hirshfeld_moment_muB": 0.0, "guest_bader_charge_e": 1.12, "sheet_bonds_opened": ["C–C from 1.74 to 2.84 Å", "C–C from 1.73 to 2.84 Å"], "largest_move_of_a_sheet_atom_A": 1.01, "cell_moment_muB": {"r²SCAN+rVV10": 0.0, "HSE06+rVV10": 0.0, "rev-vdW-DF2": 0.0, "RPBE": 0.0}, "work_function_of_the_upper_face_eV": 4.36, "energy_of_bending_the_sheet_alone_eV": 4.1}, "path": {"about": "From above to below, in r²SCAN+rVV10, without the finer mesh. Energies count from the landing from above, and the images' include the smearing's entropy.", "steps": [{"minimum_eV": 0.0, "height_A": 2.21, "nearest_neighbours_A": {"C": [2.47, 2.47, 2.6, 2.6, 2.66]}}, {"hop": "climbed", "top_eV": 0.23, "images_height_A": [2.21, 2.21, 2.2, 2.05, 1.93, 1.65], "images_eV": [0.0, 0.14, 0.26, 0.14, 0.12, 0.12], "images_cell_moment_muB": [0, 0, 0, 0, 0, 0]}, {"minimum_eV": 0.12, "height_A": 1.65, "nearest_neighbours_A": {"C": [2.79, 2.81, 2.81, 2.83, 2.83, 2.84, 2.98, 2.99, 3.01]}}, {"hop": "climbed", "top_eV": 2.08, "images_height_A": [1.65, 1.65, 1.57, 0.35, -1.29, -1.7, -1.85, -1.65], "images_eV": [0.12, 0.12, 0.36, 2.08, 0.85, 0.15, 0.22, 0.12], "images_cell_moment_muB": [0.0, 0.0, 1.0, 0.0, 2.0, 1.0, 0.0, 0.0], "its_dips_relaxed": [{"minimum_eV": 0.15, "height_A": -1.71, "nearest_neighbours_A": {"C": [2.26, 2.26]}}]}, {"minimum_eV": 0.12, "height_A": -1.65, "nearest_neighbours_A": {"C": [2.79, 2.81, 2.81, 2.83, 2.83, 2.84, 2.98, 2.99, 3.01]}}, {"hop": "a copy of another by symmetry", "top_eV": 0.23, "images_height_A": [-1.65, -1.93, -2.05, -2.2, -2.21, -2.21], "images_eV": [0.12, 0.12, 0.14, 0.26, 0.14, 0.0], "images_cell_moment_muB": [0, 0, 0, 0, 0, 0]}, {"minimum_eV": 0.0, "height_A": -2.21, "nearest_neighbours_A": {"C": [2.47, 2.47, 2.6, 2.6, 2.66]}}], "crosses_this_far_from_the_axis_A": 0.6}, "structures": {"about": "Cartesian positions in Å, from r²SCAN+rVV10, of the guest and of 24 of the sheet's atoms about its way.", "cell": [[14.728, 0.0, 0.0], [-7.364, 12.755, 0.0], [0.0, 0.0, 14.0]], "empty": ["C -0.87 2.08 0.00", "C -1.16 3.49 0.00", "C 1.37 -1.79 0.00", "C 2.44 -2.75 0.00", "C 2.23 -0.29 0.00", "C 3.61 -0.74 0.00", "C 0.87 2.08 0.00", "C 2.08 1.20 0.00", "C 0.00 4.28 0.00", "C 1.16 3.49 0.00", "C 3.71 -2.14 0.00", "C 4.84 -0.02 0.00", "C 3.50 2.02 0.00", "C 4.80 1.39 0.00", "C 2.41 4.20 0.00", "C -3.61 -0.74 0.00", "C -3.71 -2.14 0.00", "C -2.44 -2.76 0.00", "C -2.24 -0.28 0.00", "C -3.50 2.02 0.00", "C -2.09 1.21 0.00", "C 0.00 -4.04 0.00", "C -1.37 -1.79 0.00", "C 0.00 -2.41 0.00"], "landing_from_above": ["Pb 0.00 2.79 2.23", "C -0.87 2.06 0.03", "C -1.17 3.51 0.02", "C 1.37 -1.78 0.00", "C 2.44 -2.75 0.00", "C 2.24 -0.30 0.00", "C 3.62 -0.75 0.00", "C 0.87 2.06 0.03", "C 2.13 1.17 0.01", "C 0.00 4.30 0.03", "C 1.17 3.51 0.02", "C 3.71 -2.14 0.00", "C 4.85 -0.02 0.00", "C 3.50 2.01 0.01", "C 4.81 1.38 0.01", "C 2.42 4.21 0.00", "C -3.62 -0.75 0.00", "C -3.71 -2.14 -0.01", "C -2.44 -2.75 0.00", "C -2.24 -0.30 0.00", "C -3.50 2.01 0.01", "C -2.13 1.17 0.00", "C 0.00 -4.03 0.00", "C -1.37 -1.78 0.00", "C 0.00 -2.39 0.00"], "top_of_the_path": ["Pb 0.52 0.30 0.22", "C -1.25 2.02 0.30", "C -1.18 3.43 0.13", "C 1.12 -2.09 0.30", "C 2.38 -2.74 0.13", "C 2.58 0.11 -0.77", "C 3.69 -0.65 -0.39", "C 1.38 2.18 -0.76", "C 2.64 1.52 -0.79", "C 0.03 4.18 -0.09", "C 1.28 3.52 -0.38", "C 3.63 -2.07 -0.09", "C 4.95 0.03 -0.30", "C 3.82 2.21 -0.51", "C 5.00 1.46 -0.34", "C 2.50 4.27 -0.30", "C -3.71 -0.80 0.19", "C -3.81 -2.20 0.15", "C -2.55 -2.81 0.19", "C -2.39 -0.33 0.27", "C -3.62 2.00 0.21", "C -2.36 1.19 0.27", "C -0.08 -4.14 0.21", "C -1.48 -1.90 0.27", "C -0.15 -2.64 0.27"]}, "run_times": ["relaxation with r²SCAN+rVV10 in our DFT code (2 atoms): 4 s on 8 vCPUs (AMD EPYC).", "starting structures, relaxed by the learned potential PET-MAD-S 1.6 (68 atoms): 57 s on 4 vCPUs (AMD EPYC).", "r²SCAN+rVV10 relaxations in our DFT code, with searches for lower electronic states, 24 runs (68 to 69 atoms): 73 to 614 s each on 16 vCPUs (AMD EPYC, Intel Xeon).", "a search for resting places and paths, by the learned potential PET-MAD-S 1.6 (69 atoms): 427 s on 8 vCPUs (Intel Xeon).", "r²SCAN+rVV10 climbing elastic band in our DFT code, with a search for lower electronic states at its top, 3 runs (69 atoms): 194 to 2,008 s each on 16 vCPUs (AMD EPYC, Intel Xeon).", "single points in our DFT code, with searches for lower electronic states, by r²SCAN+rVV10, rev-vdW-DF2, RPBE, 6 runs (1 to 69 atoms): 116 to 1,102 s each on 16 vCPUs (AMD EPYC, AMD EPYC 9755, Intel Xeon).", "HSE06+rVV10 single point in our DFT code, started from r²SCAN+rVV10's, with searches for lower electronic states, 2 runs (69 atoms): 697 to 712 s each on 16 vCPUs (Intel Xeon).", "single points in our DFT code, with searches for lower electronic states, by r²SCAN+rVV10 (68 atoms): 921 s on 16 vCPUs (Intel Xeon).", "HSE06+rVV10 single point in our DFT code, started from r²SCAN+rVV10's, with searches for lower electronic states, 2 runs (1 to 68 atoms): 27 to 44 s each on one H200.", "r²SCAN+rVV10 relaxation of the solid metal in our DFT code (1 atoms): 6 s on 8 vCPUs (AMD EPYC)."]}